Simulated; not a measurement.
{"formula": "Rb3KCaCl6", "space_group": "R-3c", "property": "refractive index and optical absorption", "method": {"name": "r²SCAN+rVV10 by independent particles, moved to HSE06's gap, without excitons, local fields, phonons or spin–orbit coupling", "program": "dft", "known_error": "In our tests on 54 crystals with direct gaps over 1.2 eV, it missed the refractive index measured below the gap by 3% on average, while Abbe numbers were about a quarter too high, and absorption near the edge was often only half the measured."}, "notes": ["The onsets rest on HSE06's gap, which is too narrow in such halides, and leave out excitons, which lower a real edge and so take back part of that error. In our tests on five, that gap lay from 1.5 eV under the measured edge of absorption to 0.3 above it.", "The remaining notes are on the crystal's structure and ground state.", "The gap of a halide in r²SCAN+rVV10 is typically 25 to 35% too narrow, by our tests."], "caution": "Some of these results are doubtful; see the notes after them.", "values": {"refractive_index_at_long_wavelengths": 1.59, "electronic_permittivity": 2.53, "refractive_index_at_589_nm": 1.61, "birefringence_at_long_wavelengths": 0.006, "birefringence_at_589_nm": 0.006, "abbe_number": 50, "onset_of_direct_absorption_at_1_per_μm_eV": 6.59, "onset_above_band_gap_eV": 0.03, "onset_of_direct_absorption_at_10_per_μm_eV": 7.42, "direct_absorption_at_589_nm_per_μm": 0, "efficiency_of_an_ideal_solar_cell_0.5_μm_thick_by_direct_absorption_percent": 0.0}, "structure": {"cell": {"a": 12.491, "c": 15.159}, "sites": [["Rb", "18e", 0.3742, 0, 0.25], ["K", "6a", 0, 0, 0.25], ["Ca", "6b", 0, 0, 0], ["Cl", "36f", 0.0271, 0.1877, 0.3942]], "relaxed_in": "r²SCAN+rVV10", "starting_structure": "a guess, made by putting other elements into another crystal's structure, and relaxing or resizing it with learned potentials"}, "ground_state": {"method": "r²SCAN+rVV10", "program": "dft", "energy_above_hull_meV_per_atom": 0, "magnetic_order": "none"}, "notes_on_the_results": {"notes": ["Every transition is moved up by 0.78 eV, which makes the least direct gap 6.57 eV, as in HSE06. That is also its band gap.", "The transition across r²SCAN+rVV10's least direct gap, at Γ, is allowed: its Kane energy 2|p|²/m is 3.93 eV, as a mean over polarisations (5.9 across c and 0.00 along c). That is summed over the 2 transitions within about 0.03 eV of the lowest. Another strong transition lies only 0.09 eV higher, and isn't counted.", "Some polarisation reaches 1 per μm at 6.58 eV, and at 6.68 eV all of them do, a spread of 0.10 eV. By axis, it is first reached at 6.58 eV across c and 6.68 eV along c.", "Up to 14 eV, the mean ε₂, smoothed by 0.1 eV, has peaks of 2.6 at 8.1 eV and 4.2 at 10.1 eV.", "Spin–orbit coupling, which is left out, narrows the band gap by 0.05 eV, and may move the onsets by as much."]}, "run_times": {"this_property": ["HSE06 single point with band energies (22 atoms, 3×3×3 k-mesh, bands at 3 k-points): 40 s on 32 vCPUs (Intel Xeon).", "r²SCAN+rVV10 single point with independent-particle optics (22 atoms, 32 k-points, 227 bands, k·p interpolation between the k-points): 3.4 min on 4 vCPUs (Intel Xeon).", "r²SCAN+rVV10 single point with independent-particle optics (22 atoms, 32 k-points, 1 k-point for the optics, 83 empty bands): 88 s on 4 vCPUs (Intel Xeon).", "Together these used 41 vCPU-minutes."]}}